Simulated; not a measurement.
{"formula": "SiC", "space_group": "P6_3mc", "property": "a dopant's or impurity's charge states, levels and formation energy", "of": {"defect": "Sb on Si's site", "site": ["Si", "2b", "1/3", "2/3", 0.2501]}, "series": ["Guests on Si's site in SiC (P6_3mc)", "Sb on Si's site in different crystals"], "results": {"r²SCAN": {"method": {"name": "r²SCAN supercell at one k-point, searched from several starting structures in PBEsol, corrected for its size, and set against HSE06's band edges, with the energies of the states that are stable or nearly so from a larger supercell of 184 atoms", "program": "VASP 6.6.1 for the supercells and the alignment of the band edges, and our DFT code for the host's permittivities, gap in HSE06 and competing phases, with our own scripts for the search, the relaxations and the size correction", "known_error": "As it's run here, 16 levels of single donors were 0.12 eV from measured ones on average, or 39% of their mean depth. It gave no value for 4 more, which may be the harder ones. The tests of the method as it's run here weren't blind: the calculation, and our rules for which values count, were refined after results on those cases had been seen, though nothing was fitted to them. With earlier builds and no larger supercell, a blind test missed our pass mark on 20 donors, whose depths were 0.15 eV from measured ones on average (75% of the mean depth). Formation energies were checked only for 8 interstitial 3d metals in Si, and were 0.43 eV (16%) from measured ones on average, and mostly too low.", "formation_energies": "They are VASP's, all lowered by 0.02 eV, which is our DFT code's difference from it on single points at a charge of +1, each with its own elements. That is because VASP's PAW files here are lighter."}, "values": {"host_band_gap_in_HSE06_eV": 3.14, "stable_charges": [1, 0], "further_charges_may_be_stable": true, "transition_levels": [{"charges": "+1/0", "rests_on": "a hydrogen-like model with r²SCAN's band mass", "above_valence_band_eV": 3.09, "below_conduction_band_eV": 0.05, "kind": "shallow donor"}], "formation_energy_with_fermi_level_at_valence_band_top_eV": {"+1": 1.48, "0": 4.57}, "formation_energy_with_fermi_level_in_mid_gap_eV": 3.05, "growth_for_these_energies": {"favours_the_defect": "most", "chemical_potentials_from_elements_at_0_K_eV": {"Sb": 0.0, "Si": -0.59}, "in_equilibrium_with": ["elemental C", "elemental Sb"]}}, "bader_charges": {"method": "Bader's partition of r²SCAN's density in our DFT code, on VASP's structures and spins, in units of e. They are usually much smaller than formal charges.", "by_the_cell's_charge": {"+1": {"guest": 1.75, "atom_that_it_replaces": 2.88, "nearest_neighbours": [{"element": "C", "count": 4, "mean_charge": -2.48, "in_the_perfect_crystal": -2.89}]}}}, "second_code": {"method": "Our DFT code repeated the stable states in r²SCAN as single points on VASP's structures and spins, with its own PAW files and its own energies of the elements. It then searched each for a lower electronic state, with the spin free and the atoms held. The structures, the band edges, any change in a larger supercell and any hydrogen-like estimate are taken from the first calculation, so those aren't checked.", "formation_energy_from_the_elements_in_mid_gap": {"VASP_eV": 3.65, "dft_eV": 3.64, "difference_as_percent": -0.4}, "search_by_charge": {"+1": "It found no state more than 0.05 eV lower."}}}, "HSE06": {"method": {"name": "HSE06 supercell at one k-point, with the atoms relaxed from where r²SCAN left them after a search in PBEsol, and corrected for its size, with r²SCAN's changes of energy in a larger supercell of 184 atoms", "program": "Our DFT code, after the semilocal runs in VASP 6.6.1, with our own scripts for the search, the relaxations and the size correction", "known_error": "As it's run here, 19 levels of single donors were 0.10 eV from measured ones on average, or 32% of their mean depth. It gave no value for 1 more, which may be the harder ones. The tests of the method as it's run here weren't blind: the calculation, and our rules for which values count, were refined after results on those cases had been seen, though nothing was fitted to them. With an earlier build of VASP, no larger supercell and the atoms held, a blind test missed our pass mark on 20 donors, whose depths were 0.13 eV from measured ones on average (59% of the mean depth)."}, "values": {"host_band_gap_eV": 3.14, "stable_charges": [1, 0], "further_charges_may_be_stable": true, "transition_levels": [{"charges": "+1/0", "rests_on": "a hydrogen-like model with r²SCAN's band mass", "above_valence_band_eV": 3.09, "below_conduction_band_eV": 0.05, "kind": "shallow donor"}]}}, "DD-RSH-CAM": {"method": {"name": "DD-RSH-CAM supercell at one k-point, with the atoms relaxed from where r²SCAN left them after a search in PBEsol, and corrected for its size, with r²SCAN's changes of energy in a larger supercell of 184 atoms", "program": "Our DFT code, after the semilocal runs in VASP 6.6.1, with our own scripts for the search, the relaxations and the size correction", "known_error": "As it's run here, 20 levels of single donors were 0.15 eV from measured ones on average, or 50% of their mean depth, and mostly too deep. The tests of the method as it's run here weren't blind: the calculation, and our rules for which values count, were refined after results on those cases had been seen, though nothing was fitted to them. With an earlier build of VASP, no larger supercell and the atoms held, a blind test missed our pass mark on 17 donors, whose depths were 0.19 eV from measured ones on average (79% of the mean depth)."}, "values": {"host_band_gap_eV": 3.34, "stable_charges": [1, 0], "further_charges_may_be_stable": true, "transition_levels": [{"charges": "+1/0", "rests_on": "a hydrogen-like model with r²SCAN's band mass", "above_valence_band_eV": 3.29, "below_conduction_band_eV": 0.05, "kind": "shallow donor"}]}}}, "agreement": "The functionals r²SCAN, HSE06 and DD-RSH-CAM agree that this defect can turn positive (a donor level), and that it is stable at a charge of +1 and 0. A level counts here however deep it is, and needn't dope the crystal. Further charges may be stable in each. The one level that can be compared is (+1/0): r²SCAN, HSE06 and DD-RSH-CAM make it shallow by the same hydrogen-like model, and differ by 1% of the gap. These results aren't independent: the hybrids start from r²SCAN's structures and spins, or from each other's, and try no other charge, and r²SCAN takes HSE06's band edges.", "formation_energy_from_the_elements_in_mid_gap": {"about": "The guest comes from its element at 0 K, and any atom that it replaces returns to its own, so no compound limits their chemical potentials. The Fermi level is in the middle of HSE06's gap, and each method has its own lowest charge there. The elements have r²SCAN's structures and magnetic orders in each method, but for weak moments and moves worth under 0.05 eV, and any change that r²SCAN found in a larger supercell is added in each. Unless it's noted otherwise, the r²SCAN and rev-vdW-DF2 values are VASP's, shifted by our DFT code's difference from it on single points in r²SCAN. The HSE06 value comes from the same code and supercells as its levels, with no dispersion forces. The rev-vdW-DF2 value comes from single points in VASP on r²SCAN's structures and spins, at each charge within 0.5 eV of the lowest in r²SCAN. HSE06's and rev-vdW-DF2's formation energies haven't been checked against measurements.", "r²SCAN": {"program": "VASP, shifted towards our DFT code", "charge": 1, "energy_eV": 3.64}, "HSE06": {"program": "our DFT code", "charge": 1, "energy_eV": 3.59, "by_charge_with_fermi_level_at_valence_band_top_eV": {"+1": 2.02}}, "rev-vdW-DF2": {"program": "VASP, shifted towards our DFT code", "charge": 1, "energy_eV": 3.79}, "agreement": {"on_the_sign": "they agree", "spread_eV": 0.2, "spread_as_percent_of_the_mean_size": 5}}, "explaining_quantities": {"about": "These are for the first supercell, and the charges that came out stable, except those whose energy is only an estimate. Each functional relaxes from the last one's structure, and stops once it's predicted to gain under 8 meV more (16 in r²SCAN, after its first step), so distances may be a few hundredths of an Å off its own minimum, or still the last one's. One k-point can split bonds that should be equal, by as much as 6% for a soft centre in a narrow gap, and so a splitting of that size doesn't show a real distortion. A guest's move off its site may be false too. Orbitals are Kohn–Sham ones at the supercell's one k-point, which misses the band edges, and count from that functional's own valence-band top with no correction for the cell's charge, so they aren't transition levels. The nearest atoms needn't all be bonded.", "host_band_edges_on_r²SCAN's_structure_with_the_mean_potentials_aligned": {"r²SCAN": {"valence_band_top_eV": 0.0, "conduction_band_bottom_eV": 2.61}, "HSE06": {"valence_band_top_eV": -0.48, "conduction_band_bottom_eV": 2.66}}, "host_static_permittivity_in_r²SCAN_principal_values": [9.8, 9.8, 10.4], "r²SCAN": {"moments_and_shares": "within VASP's atomic spheres", "nearest_atoms_of_the_replaced_atom_Å": {"C": [1.89, 1.89, 1.89, 1.89]}, "by_charge": {"+1": {"no_atom_moved_in_this_functional": true, "nearest_atoms_Å": {"C": [2.07, 2.07, 2.07, 2.07]}, "guest_off_its_site_Å": 0.0, "largest_move_of_a_host_atom_Å": 0.18, "the_cell's_moment_μB": 0, "highest_filled_orbital": {"eV": -0.2, "percent_on_the_guest": 0}, "lowest_empty_orbital": {"eV": 2.91, "percent_on_the_guest": 6}}}}, "HSE06": {"moments_and_shares": "Hirshfeld's and Voronoi's, in our DFT code", "nearest_atoms_of_the_replaced_atom_Å": {"C": [1.89, 1.89, 1.89, 1.89]}, "by_charge": {"+1": {"nearest_atoms_Å": {"C": [2.05, 2.05, 2.05, 2.06]}, "guest_off_its_site_Å": 0.0, "largest_move_of_a_host_atom_Å": 0.16, "the_cell's_moment_μB": 0, "highest_filled_orbital": {"eV": -0.21, "percent_on_the_guest": 0}, "lowest_empty_orbital": {"eV": 3.46, "percent_on_the_guest": 2}}}}, "DD-RSH-CAM": {"moments_and_shares": "Hirshfeld's and Voronoi's, in our DFT code", "nearest_atoms_of_the_replaced_atom_Å": {"C": [1.89, 1.89, 1.89, 1.89]}, "by_charge": {"+1": {"nearest_atoms_Å": {"C": [2.05, 2.05, 2.05, 2.06]}, "guest_off_its_site_Å": 0.0, "largest_move_of_a_host_atom_Å": 0.17, "the_cell's_moment_μB": 0, "highest_filled_orbital": {"eV": -0.22, "percent_on_the_guest": 0}, "lowest_empty_orbital": {"eV": 3.67, "percent_on_the_guest": 2}}}}}, "structure": {"host": {"relaxed_in": "r²SCAN", "relaxed_by": "our DFT code", "cell": {"a": 3.078, "c": 10.077}, "sites": [["Si", "2a", 0, 0, 0], ["Si", "2b", "1/3", "2/3", 0.2501], ["C", "2a", 0, 0, 0.1874], ["C", "2b", "1/3", "2/3", 0.4381]], "starting_structure": "a calculated one from the Alexandria database"}, "defect_in_r²SCAN": {"supercell_vectors_Å": [[0.0, 0.0, 10.077], [9.233, 5.331, 0.0], [0.0, 10.662, 0.0]], "the_16_nearest_atoms_from_the_guest_by_charge_Å": {"+1": [["C", 0.0, -1.95, -0.69], ["C", -1.69, 0.97, -0.7], ["C", 1.69, 0.97, -0.7], ["C", 0.0, 0.0, 2.07], ["Si", 3.13, 0.0, 0.0], ["Si", 1.57, 2.71, 0.0], ["Si", 1.56, -2.72, 0.0], ["Si", -1.57, 2.71, 0.0], ["Si", -3.14, 0.0, 0.0], ["Si", -1.57, -2.72, 0.0], ["Si", -1.57, 0.91, 2.57], ["Si", 0.0, -1.82, 2.57], ["Si", 1.57, 0.91, 2.57], ["Si", 0.0, -1.81, -2.58], ["Si", -1.57, 0.91, -2.58], ["Si", 1.57, 0.91, -2.58]]}}}, "notes": {"on all the methods": ["Charges from +1 to −1 were calculated, in a supercell of 96 atoms whose images lie 10.1 Å apart. There, at one mean-value k-point, away from Γ, VASP relaxed 24 defect structures with PBEsol, and then, with r²SCAN, the best at each charge that the defect held. A relaxation stops, often at its first step in the second functional, once it is predicted to gain under 4 meV more in the first or 8 meV in the second (16 after its first step), and that gain is counted. One that runs out of steps may have up to 50 meV left. The size correction (after Kumagai and Oba) uses a static permittivity of 9.8 to 10.4 by axis. Of the structures in PBEsol, 4 began from random distortions on the reported site, at a charge of +1. Where PBEsol left other forms near the best there, the lowest few were relaxed in r²SCAN too. That stage found no clearly lower state that is counted. Each of two sites of Si had its own search through the charges. The numbers here are for the site Si2, on which the defect costs least in r²SCAN, to within 0.05 eV, at a charge of +1.", "At a charge of −1 the extra electrons spread widely from each of the search's usual starting structures that settled in PBEsol, whose conduction band lies too low. So three distorted starting structures were relaxed again at a k-point where that band lies 0.77 eV higher. None gave a settled structure with those electrons localised in the gap. A DX centre isn't ruled out.", "The levels on the other site are only for information, and are from r²SCAN's energies in the first supercell, counted from HSE06's valence-band top. On Si1 it costs 0.04 eV more in mid-gap, and has (+1/0) shallow, about 0.048 eV from the conduction-band bottom by a hydrogen-like model.", "Only the nearest neighbours are listed, so longer bonds may be left out.", "An element's sites are numbered in the order in which the structure lists them.", "Every value leaves out spin–orbit coupling, which in r²SCAN hardly changes the host's gap.", "The host was relaxed with its symmetry kept. On a coarser k-mesh that both codes took, VASP's gap with the supercell's PAW files differs from our DFT code's in HSE06 by +0.004 eV (+0.1%), and in DD-RSH-CAM by +0.027 eV (+0.8%).", "DD-RSH-CAM's share of exact exchange comes from the electronic permittivity in r²SCAN, and wasn't made self-consistent. Fitted to the screening in the random-phase approximation on r²SCAN's bands, its inverse range is 1.45 Å⁻¹.", "The search can still miss a lower structure. In 91 settled defects of a random sample, twelve further random starting structures at each charge that they held lowered the least energy at some Fermi level by over 0.1 eV in 11, in r²SCAN's first supercell. The median of those falls was 0.4 eV (17% of the gap), and the largest 1.9 eV. Counting unstable charges too, 27 of 424 states fell by over 0.1 eV. This record's values include no such further random structures.", "To scale any error here, 0.1 eV is 3.2% of this crystal's gap in HSE06. The tests and other runs of ours that the methods' notes cite mostly used earlier builds of the programs."], "on r²SCAN": ["Aligned by the mean electrostatic potential, HSE06's valence-band top lies 0.48 eV below r²SCAN's, and its conduction-band bottom 0.05 eV above r²SCAN's, whose gap is 2.61 eV with the supercell's settings. Unless it is said below, a deep level stays put while those edges move, so its depth changes by that edge's shift.", "With r²SCAN, VASP also relaxed the states that are stable or nearly so in a larger supercell, of 184 atoms whose images lie 13.0 Å apart, and corrected them likewise. That changed their energies by −0.02 eV at +1. The results include those changes, while the structures are the first cell's. Any other charge takes the change of the nearest one that was repeated. Counting from the valence-band top, the first cell alone gave (+1/0) shallow, about 0.048 eV from the conduction-band bottom by a hydrogen-like model.", "The level (+1/0) is shallow: no deeper state of its electron was found by a search that began in PBEsol, and a hydrogen-like model with a calculated band mass of 0.35 free-electron masses binds it by roughly 0.048 eV.", "At a charge of +1, it has 4 C at 2.07 Å, where Si had 4 C at 1.89 Å.", "HSE06 often makes so wide a gap too narrow, by a few tenths of an eV or, in the widest, by over 2 eV, so levels may lie further from one edge or both than is given, and one just inside the true gap may be missed. The edges' error also passes into the formation energies of charged states, and of those with a shallow or localised carrier.", "The chemical potentials rest on energies at 0 K in r²SCAN, by our DFT code, of the elements, the host and any competing phases, each relaxed within its symmetry and searched for lower magnetic states in small cells. Those phases were picked from lists of known and predicted crystals by earlier calculations and learned potentials' estimates, so one may have been missed. Unmeasured cells that seem to be only the host with a little of the guest weren't counted."], "on HSE06": ["Our DFT code then relaxed the perfect cell and two of the defect's structures in HSE06, on the same lattice. The perfect cell's atoms hardly moved. The valence-band top and the gap of 3.14 eV are HSE06's by our DFT code for the crystal's own cell, whose atoms were relaxed likewise, but on a k-mesh and with its symmetry kept. That hardly changed the gap.", "At each structure's end our DFT code searched for a lower electronic state, with the net spin free. The atoms were held in that search, so it can miss a state that is lower only once they have moved. For the states that count it found none more than 0.03 eV lower.", "With r²SCAN, VASP also relaxed the states that are stable or nearly so in a larger supercell, of 184 atoms whose images lie 13.0 Å apart, and corrected them likewise. That changed their energies by −0.02 eV at +1. HSE06 wasn't run in that cell, and its energies at those charges are given the same changes. Any other charge takes the change of the nearest one that was repeated.", "As the Fermi level rises through the gap, the defect's charge goes from +1 to 0. (+1/0) is shallow: no deeper state of its electron was found, and a hydrogen-like model with a calculated band mass of 0.35 free-electron masses binds it by roughly 0.048 eV. No negative state was found to be stable in the gap.", "Counting from the valence-band top, the study from r²SCAN's energies, in the same gap, has (+1/0) shallow, about 0.048 eV from the conduction-band bottom by a hydrogen-like model.", "At a charge of +1, it has 4 C at 2.05 Å, where Si had 4 C at 1.89 Å.", "In HSE06 some of the charge is in a band at a charge of 0, so that state is left out.", "The defect's own relaxation in HSE06 gained 0.01 eV at +1.", "These further numbers aren't settled. A state at a charge of 0 isn't counted, since some of the charge is in a band. If it is counted, then by HSE06's own states, at +1 and 0, (+1/0) lies 0.04 eV inside the conduction band. The energy of so spread an electron depends on the cell. At its one k-point, the perfect crystal's lowest empty level lies 0.40 eV above the conduction-band bottom, and the electron gains up to 0.13 eV by exchange with itself.", "A shallow level's depth isn't the hybrid's own, since the model takes the mass and permittivity that the study in r²SCAN used. HSE06 often makes so wide a gap too narrow, by a few tenths of an eV or, in the widest, by over 2 eV, so levels may lie further from one edge or both than is given, and one just inside the true gap may be missed."], "on DD-RSH-CAM": ["Our DFT code then relaxed the perfect cell and two of the defect's structures in DD-RSH-CAM, on the same lattice. The perfect cell's atoms hardly moved. The valence-band top and the gap of 3.34 eV are DD-RSH-CAM's by our DFT code for the crystal's own cell, whose atoms were relaxed likewise, but on a k-mesh and with its symmetry kept. That hardly changed the gap. DD-RSH-CAM's share of exact exchange falls from 100% at short range to 15% at long range, which is the inverse of the crystal's electronic permittivity, and is half way between at 0.3 Å.", "At each structure's end our DFT code searched for a lower electronic state, with the net spin free. The atoms were held in that search, so it can miss a state that is lower only once they have moved. For the states that count it found none more than 0.03 eV lower.", "With r²SCAN, VASP also relaxed the states that are stable or nearly so in a larger supercell, of 184 atoms whose images lie 13.0 Å apart, and corrected them likewise. That changed their energies by −0.02 eV at +1. DD-RSH-CAM wasn't run in that cell, and its energies at those charges are given the same changes. Any other charge takes the change of the nearest one that was repeated.", "As the Fermi level rises through the gap, the defect's charge goes from +1 to 0. (+1/0) is shallow: no deeper state of its electron was found, and a hydrogen-like model with a calculated band mass of 0.35 free-electron masses binds it by roughly 0.048 eV. No negative state was found to be stable in the gap.", "Counting from the valence-band top, the study from r²SCAN's energies, in HSE06's gap of 3.1 eV, has (+1/0) shallow, about 0.048 eV from the conduction-band bottom by a hydrogen-like model.", "At a charge of +1, it has 4 C at 2.05 Å, where Si had 4 C at 1.89 Å.", "In DD-RSH-CAM some of the charge is in a band at a charge of 0, so that state is left out.", "The defect's own relaxation in DD-RSH-CAM gained 0.00 eV at +1.", "These further numbers aren't settled. A state at a charge of 0 isn't counted, since some of the charge is in a band. If it is counted, then by DD-RSH-CAM's own states, at +1 and 0, (+1/0) lies 0.10 eV below the conduction-band bottom. The energy of so spread an electron depends on the cell. At its one k-point, the perfect crystal's lowest empty level lies 0.41 eV above the conduction-band bottom, and the electron gains up to 0.27 eV by exchange with itself.", "A shallow level's depth isn't the hybrid's own, since the model takes the mass and permittivity that the study in r²SCAN used."]}, "run_times": ["HSE06 single point, with a search for lower states, in our DFT code (96 atoms): 147 s on 8 vCPUs (AMD EPYC).", "HSE06 relaxation, with a search for lower states, in our DFT code, 3 runs (96 atoms): 65 to 511 s each on 8 vCPUs (AMD EPYC, Intel Xeon).", "HSE06 band edges of the host in our DFT code, 2 runs (8 atoms): 6 to 9 s each on 16 vCPUs (AMD EPYC).", "HSE06 relaxation of the host's own cell in our DFT code (8 atoms): 11 s on 8 vCPUs (AMD EPYC).", "DD-RSH-CAM single point, with a search for lower states, in our DFT code (96 atoms): 237 s on 8 vCPUs (AMD EPYC).", "DD-RSH-CAM relaxation, with a search for lower states, in our DFT code, 3 runs (96 atoms): 75 to 524 s each on 8 vCPUs (AMD EPYC, Intel Xeon).", "DD-RSH-CAM band edges of the host in our DFT code, 2 runs (8 atoms): 7 to 9 s each on 16 vCPUs (AMD EPYC).", "DD-RSH-CAM relaxation of the host's own cell in our DFT code (8 atoms): 19 s on 8 vCPUs (AMD EPYC).", "HSE06 single point of a reference in our DFT code, 2 runs (2 atoms): 7 to 23 s each on 8 vCPUs (AMD EPYC).", "r²SCAN single point, with a search for lower states, in our DFT code, 2 runs (96 atoms): 38 to 39 s each on 8 vCPUs (AMD EPYC).", "r²SCAN single point of a reference in our DFT code, 2 runs (2 atoms): 2 to 5 s each on 8 vCPUs (AMD EPYC)."]}